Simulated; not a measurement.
{"formula": "LaMg3Pd2", "space_group": "P6/mmm", "property": "relaxed structure and formation energy", "method": {"name": "r²SCAN", "program": "dft", "known_error": "On alloys and other crystals with few anions or none in our tests, it missed measured formation enthalpies by 0.05 eV per atom and volumes by 1.5% on average. Its competing phases and elements may have used any of our builds. Put on one zero, their energies agreed within 0.13 meV per atom in nine of ten, but about one magnetic run in fifty ended in another state."}, "notes": ["A learned potential took the relaxation's first steps, and DFT finished it. No distortion of lower symmetry was looked for, except any that an order of spins or orbitals brings, so the crystal may be unstable against one.", "The hull is built from a list of measured and predicted phases of these elements, in the same method. Most of those were relaxed by a learned potential and then loosely by DFT, which in a few left the potential's cell as it was.", "In our tests the cohesive energies of 22 transition metals missed by 0.4 eV per atom on average, and a compound carries its elements' errors in proportion.", "The states at the Fermi level are averaged over about 0.1 eV.", "A label such as La1 counts that element's sites, in the structure's order.", "The formation energy is relative to double hcp La, hcp Mg and fcc Pd (ferromagnetic in r²SCAN, unlike the real metal; the moments lower that metal by about 10 meV per Pd atom).", "Our list of phases has no other structure of this formula, so none was compared."], "values": {"formation_energy_eV_per_atom": -0.579, "energy_above_hull_meV_per_atom": 20, "cohesive_energy_eV_per_atom": 3.46, "band_gap_eV": 0.0, "states_at_fermi_level_per_eV_per_atom": 0.62, "unenhanced_sommerfeld_coefficient_mJ_per_K2_per_mol_of_atoms": 1.46, "density_g_per_cm3": 5.51, "volume_Å3_per_atom": 21.31, "magnetic_order": "none", "dimensions_of_bonding": 3, "is_polar": false, "nearest_neighbours_Å": {"Mg–Pd": 2.74, "La–Pd": 3.16}, "neighbours": {"La1": "6 Pd at 3.16 Å and 12 Mg at 3.72 Å", "La2": "6 Pd at 3.42 Å and 12 Mg (6 at 3.51 and 6 at 3.64 Å)", "Mg1": "4 Pd at 2.75 Å, 4 Mg at 3.00 Å and 4 La at 3.64 Å", "Mg2": "4 Pd at 2.74 Å, 4 Mg (2 at 2.98 and 2 at 3.00 Å) and 4 La (2 at 3.51 and 2 at 3.72 Å)", "Pd": "6 Mg (4 at 2.74 and 2 at 2.75 Å), 2 Pd at 3.16 Å and 3 La (1 at 3.16 and 2 at 3.42 Å)"}, "lowest_mixture_of_other_formulas": [{"formula": "LaMg2Pd", "space_group": "Cmcm", "share_of_atoms": 0.667, "formation_energy_eV_per_atom": -0.54, "structure_is_from": "the Materials Project"}, {"formula": "MgPd", "space_group": "Pm-3m", "share_of_atoms": 0.333, "formation_energy_eV_per_atom": -0.717, "structure_is_from": "the Materials Project"}], "energy_above_that_mixture_meV_per_atom": 20}, "structure": {"cell": {"a": 9.972, "c": 4.455}, "sites": [["La", "1a", 0, 0, 0], ["La", "2d", "1/3", "2/3", 0.5], ["Mg", "3f", 0.5, 0, 0], ["Mg", "6k", 0.2986, 0, 0.5], ["Pd", "6l", 0.1831, 0.3662, 0]], "relaxed_in": "r²SCAN", "before_relaxation": {"source": "a calculated one from the Alexandria database", "space_group": "P6/mmm", "cell": {"a": 9.966, "c": 4.506}, "sites": [["La", "1a", 0, 0, 0], ["La", "2d", "1/3", "2/3", 0.5], ["Mg", "3f", 0.5, 0, 0], ["Mg", "6k", 0.2988, 0, 0.5], ["Pd", "6l", 0.1833, 0.3666, 0]]}}, "notes_on_the_results": {"notes": ["The relaxed crystal is itself among the listed phases, one from Alexandria.", "No lower state came from starting with parallel or opposed spins."]}, "run_times": {"relaxation_and_ground_state": ["The learned potential PET-MAD, first guess at the structure, which DFT may not use (18 atoms): 17 s on 4 vCPUs (AMD EPYC).", "r²SCAN single point, 3 runs (18 atoms): from 28 s (275 k-points) to 32 s (128 k-points, light settings) on 4 vCPUs (Intel Xeon), summing to 91 s.", "r²SCAN single point, 8 runs (spin-polarised, light settings): from 7 s (18 atoms, 128 k-points) to 65 s (36 atoms, 64 k-points) on 16 vCPUs, summing to 3.1 min.", "r²SCAN relaxation (18 atoms, 144 k-points, 6 steps): 13 s on 16 vCPUs (AMD EPYC).", "r²SCAN single point with band energies (18 atoms, 144 k-points, bands at 88 k-points): 14 s on 16 vCPUs (AMD EPYC).", "Together these used 63 vCPU-minutes."]}}